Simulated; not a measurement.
{"formula": "CuMgGeO4", "space_group": "Imma", "property": "altermagnetism and spin splitting", "method": {"name": "r²SCAN+U (U = 3 eV on Cu)", "program": "dft", "known_error": "Its classing of a given order agreed with a second analysis for all 137 antiferromagnets in our tests, so it is as sure as the calculated order and structure."}, "notes": ["These values belong to the calculated collinear order, which may well not be the real one, and another order would have others.", "The remaining notes are on the crystal's structure and ground state.", "In our tests on ten oxides and oxychlorides of divalent Cu, the gap in r²SCAN with a U missed measured ones by 0.4 eV on average, and was from 1.0 too narrow to 0.4 too wide.", "r²SCAN+U can choose the wrong magnetic order, or give one to a crystal that really has none."], "caution": "The crystal's structure or ground state is in some doubt; see the notes after the results.", "structure": {"cell": {"a": 5.713, "b": 5.722, "c": 8.909}, "sites": [["Cu", "4c", 0.25, 0.25, 0.25], ["Mg", "4e", 0, 0.25, 0.6459], ["Ge", "4a", 0, 0, 0], ["O", "8h", 0, 0.0179, 0.2131], ["O", "8i", 0.2235, 0.25, 0.9902]], "relaxed_in": "r²SCAN+U (U = 3 eV on Cu)", "starting_structure": "a calculated one from the Alexandria database"}, "values": {"is_altermagnet": false, "largest_spin_moment_within_a_sphere_μB": 0.71, "best_other_order_less_best_altermagnet_meV_per_magnetic_atom": -13}, "ground_state": {"method": "r²SCAN+U", "program": "dft", "energy_above_hull_meV_per_atom": 49, "magnetic_order": "antiferromagnetic", "kind_of_order_is_decided_in_this_method": false}, "notes_on_the_results": {"notes": ["In the calculated order, spins are parallel out to 2.86 Å, and opposed in half of the Cu–Cu pairs at 5.29 Å and in half at 5.72 Å. The real crystal's pattern can be another.", "It isn't an altermagnet, since a translation takes one spin's atoms to the other's, which makes the two spins' bands the same at every k-point. Of the orders that were searched, the best altermagnet lies 13 meV per Cu higher. That compares the best order of each sort on the structure and k-points of the search's rougher runs, and so leaves out what each gains by relaxing.", "The remaining notes are on the crystal's structure and ground state.", "The magnetic order is undecided, since the lowest states are too close to rank with confidence.", "The gap depends on the order: in r²SCAN+U and on the same k-points, another state, with a net moment of 1.0 μB per formula unit, has a gap that is 0.15 eV narrower."]}}